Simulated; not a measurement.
{"formula": "Nd2NiO4", "space_group": "Cmce", "property": "electronic permittivity and Born charges", "method": {"name": "HSE06 perturbation theory, with the ions held, on the structure from r²SCAN+U (U = 2.4 eV on Ni), in its magnetic order", "program": "our DFT code", "known_error": "In our tests of HSE06 on 15 magnetic insulators, beside four in which it gave no value or didn't finish, the electronic permittivity was typically 6% from the measured one, and no crystal's mean error was much over 10%, except in two compounds of Eu, whose values were 20 and 51% too high, but no tested crystal had 4f in the core."}, "notes": ["The indices and the reflectance, at normal incidence, hold well below the gap and above the vibrations, and the polarisability is by Clausius and Mossotti's relation. A single permittivity is a mean over directions, and the single index and the reflectance follow from the mean electronic permittivity. The principal indices are listed lowest first, and the birefringence is their spread.", "Tensors have x along a and y in the plane of a and b, and a Born tensor is that of the atom at its site's listed position, with a row for each direction of the field. An element's sites are numbered in the structure's order.", "The structure's stability wasn't tested in HSE06.", "The remaining notes are on the crystal's structure and ground state.", "Nd is calculated as trivalent, with its 4f electrons held in the core, so their moment and levels are left out. Its PAW file is pslibrary's, regenerated with an added f projector that was set by agreement with VASP.", "In our tests on oxides of divalent Mn or Ni, the gap in r²SCAN with a U was mostly too narrow, by up to 1.8 eV.", "r²SCAN+U can choose the wrong magnetic order, or give one to a crystal that really has none."], "caution": "Some of these results are doubtful; see the notes after them.", "structure": {"cell": {"a": 5.366, "b": 12.156, "c": 5.627}, "sites": [["Nd", "8f", 0, 0.1364, 0.4831], ["Ni", "4a", 0, 0, 0], ["O", "8e", 0.25, 0.4821, 0.25], ["O", "8f", 0, 0.1786, 0.0654]], "relaxed_in": "r²SCAN+U (U = 2.4 eV on Ni)", "starting_structure": "a measured one from the Crystallography Open Database"}, "values": {"electronic_permittivity": 4.55, "refractive_index": 2.13, "principal_refractive_indices": [2.084, 2.129, 2.185], "birefringence": 0.101, "reflectance_below_the_gap": 0.131, "electronic_polarisability_Å3_per_formula_unit": 11.9, "electronic_permittivity_tensor": [[4.34, 0, 0], [0, 4.77, 0], [0, 0, 4.53]], "born_charges_e": [{"site": "Nd", "mean": 4.01, "tensor": [[3.67, 0, 0], [0, 4.4, -0.17], [0, -0.05, 3.94]]}, {"site": "Ni", "mean": 1.79, "tensor": [[1.66, 0, 0], [0, 1.81, 0.12], [0, 0, 1.9]]}, {"site": "O1", "mean": -2.37, "tensor": [[-2.34, 0, -0.01], [0, -2.18, 0], [-0.09, 0, -2.59]]}, {"site": "O2", "mean": -2.53, "tensor": [[-2.16, 0, 0], [0, -3.13, 0.43], [0, 0.31, -2.31]]}]}, "ground_state": {"method": "r²SCAN+U", "program": "our DFT code", "energy_above_hull_meV_per_atom": 28, "magnetic_order_without_4f_moments": "antiferromagnetic"}, "notes_on_the_results": {"notes": ["The field's k-mesh was a little too coarse. So HSE06's response is corrected by half of the change that PBEsol+U shows from that mesh to a converged one, since HSE06's electronic permittivity changed by about that share in our tests. Uncorrected, the mean electronic permittivity is 4.53."]}, "run_times": {"this_property": ["Our DFT code, HSE06 single point (14 atoms, 3×3×3 k-mesh, spin-polarised): 90 s on 16 vCPUs (AMD EPYC).", "Our DFT code, HSE06 DFPT permittivity and Born charges with their ground state (14 atoms, 3×3×3 k-mesh, spin-polarised): 16 min on 16 vCPUs (AMD EPYC).", "Our DFT code, PBEsol+U single point (14 atoms, 48 k-points, spin-polarised): 17 s on 4 vCPUs (AMD EPYC).", "Our DFT code, PBEsol+U single point (14 atoms, 200 k-points, spin-polarised): 18 s on 16 vCPUs (AMD EPYC).", "Our DFT code, PBEsol+U single point with band energies, 2 runs (14 atoms, 200 k-points, spin-polarised): 17 s (bands at 35 k-points) and 20 s (bands at 88 k-points) on 16 vCPUs (AMD EPYC).", "Our DFT code, PBEsol+U DFPT permittivity and Born charges with their ground state, 2 runs (14 atoms, spin-polarised): 53 s (3×3×3 k-mesh) and 2.2 min (48 k-points, 192-point k-mesh for the field's response in a reduced basis) on 16 vCPUs (AMD EPYC).", "Together these used 5.7 vCPU-hours."]}}